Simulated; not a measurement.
{"formula": "Zr2AuZn", "space_group": "Amm2", "property": "plasma frequency and Fermi velocity", "method": {"name": "r²SCAN", "program": "The DFT code and BoltzTraP2 26.3.1", "known_error": "In our tests on 28 metals, its plasma frequencies missed the measured ones by 13% in the median and were mostly too high, most of all in the magnets Fe and FeSn, at 1.7 and 2.6 times the measured."}, "notes": ["BoltzTraP2 interpolated the bands from 428 irreducible k-points. The sums over the Fermi surface are at 300 K, without spin–orbit coupling. The plasma frequency is Drude's, unscreened. All electrons are taken to have one mean free path λ, which isn't calculated. Correlations that make electrons heavier are left out."], "structure": {"cell": {"a": 4.234, "b": 3.396, "c": 10.873}, "sites": [["Zr", "2a", 0, 0, 0], ["Zr", "2b", 0.5, 0, 0.3181], ["Au", "2a", 0, 0, 0.726], ["Zn", "2b", 0.5, 0, 0.5787]], "relaxed_in": "r²SCAN", "starting_structure": "a calculated one from the Alexandria database"}, "values": {"plasma_frequency_eV": 3.55, "rms_fermi_velocity_1e5_m_per_s": 3.2, "resistivity_times_mean_free_path_1e-16_ohm_m2": 13.3, "lowest_plasma_frequency_eV": 2.37, "highest_plasma_frequency_eV": 4.06, "resistivity_times_mean_free_path_along_best_axis_1e-16_ohm_m2": 10.3, "resistivity_times_mean_free_path_along_worst_axis_1e-16_ohm_m2": 29.6}, "ground_state": {"method": "r²SCAN", "program": "dft", "energy_above_hull_meV_per_atom": 43, "magnetic_order": "none"}, "notes_on_the_results": {"notes": ["The plasma frequency is 4.06 eV along b, 3.95 along a and 2.37 along c, with a root mean square of 3.55. On their own k-mesh, these sums have 0.92 states per eV and atom at the Fermi level.", "The resistivity times λ is 10.3 × 10⁻¹⁶ Ω m² along b, 10.5 along a and 29.6 along c, with a harmonic mean of 13.3."]}, "run_times": {"this_property": ["r²SCAN single point with band energies, 3 runs (4 atoms, 576 k-points): from 20 s (bands at 168 k-points) to 42 s (bands at 320 k-points) on 4 vCPUs (Intel Xeon), summing to 93 s.", "BoltzTraP2, band interpolation and Boltzmann transport, 2 runs (4 atoms, 4 bands): 5 s (168 irreducible k-points) and 6 s (428 irreducible k-points) on 4 vCPUs (AMD EPYC).", "Together these used 6.9 vCPU-minutes."]}}